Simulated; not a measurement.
{"formula": "Na3LiTi2O6", "space_group": "C2/m", "property": "band gap", "method": {"name": "HSE06, without phonons or spin–orbit coupling, but for the values that name the coupling", "program": "dft"}, "notes": ["Coordinates of k are in the reciprocal axes of the conventional cell."], "structure": {"cell": {"a": 5.19, "b": 8.983, "c": 5.597, "beta": 108.09}, "sites": [["Na", "2a", 0, 0, 0], ["Na", "4g", 0, 0.342, 0], ["Li", "2d", 0, 0.5, 0.5], ["Ti", "4h", 0, 0.1676, 0.5], ["O", "4i", 0.2072, 0, 0.7014], ["O", "8j", 0.2481, 0.3193, 0.702]], "relaxed_in": "r²SCAN", "starting_structure": "a calculated one from the Alexandria database"}, "values": {"band_gap_eV": 4.84, "gap_type": "indirect", "valence_top_at": "Γ", "conduction_bottom_at": "zone-boundary point k = (0, 1, 0)", "least_direct_gap_eV": 4.95, "least_direct_gap_at": "zone-boundary point k = (0, 1, 0)", "band_gap_with_spin_orbit_eV": 4.83}, "ground_state": {"method": "r²SCAN", "program": "dft", "energy_above_hull_meV_per_atom": 0, "band_gap_eV": 3.63, "magnetic_order": "none"}, "notes_on_the_results": {"notes": ["The gap with spin–orbit coupling is HSE06's, less the 0.01 eV that the coupling takes from the gap in r²SCAN on this structure."], "on_the_method": {"known_error": "In our tests on 35 oxides of early transition metals to which it gave over 4 eV, HSE06's gap was always wider than the measured one, mostly an edge of absorption, by 1.0 eV on average."}}, "run_times": {"this_property": ["HSE06 single point with band energies (12 atoms, 45 k-points, bands at 5 k-points): 12 s on 16 vCPUs (Intel Xeon).", "r²SCAN+SOC single point with band energies (12 atoms, 84 k-points, with a search for the band edges over many further k-points): 6 s on 16 vCPUs (AMD EPYC).", "Together these used 4.8 vCPU-minutes.", "Of these, the runs added for a study of the band edges with spin–orbit coupling (methods run: r²SCAN+SOC) used 96 vCPU-seconds.", "A calculation may also rest on runs that weren't added for it."]}}